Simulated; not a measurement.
{"formula": "KSb4F13", "space_group": "I-4", "property": "infrared spectrum", "method": {"name": "r²SCAN, from the harmonic vibrations at Γ and the Born charges", "program": "dft", "known_error": "In our tests of r²SCAN on 200 measured infrared and Raman lines of 41 crystals, half of the frequencies were within 1.6% and nine in ten within 7%, soft ones worst, but no intensity was compared with a measurement."}, "notes": ["By symmetry, the optical modes are 12A, seen in Raman spectra alone; and 13B + 13E, seen in both Raman and infrared spectra.", "Only a few kinds of bond are examined in naming a mode's motion, so it may also stretch others.", "The lines are at their harmonic, transverse frequencies. Stability away from Γ wasn't calculated. Intensities are areas, averaged over directions and for a mole of the formula as it's written. A relative one has the largest as 100, and is null where symmetry forbids the line. Brackets give the direction of the field that is absorbed. Only the main shares of the kinetic energy are given.", "The values leave out spin–orbit coupling.", "The remaining notes are on the crystal's structure and ground state.", "The gap of a halide in r²SCAN is typically 25 to 35% too narrow, by our tests."], "structure": {"cell": {"a": 9.551, "c": 6.371}, "sites": [["K", "2a", 0, 0, 0], ["Sb", "8g", 0.0241, 0.2979, 0.497], ["F", "2c", 0, 0.5, 0.25], ["F", "8g", 0.0709, 0.8501, 0.6633], ["F", "8g", 0.0846, 0.3675, 0.9032], ["F", "8g", 0.0959, 0.7701, 0.2713]], "relaxed_in": "r²SCAN", "starting_structure": "a calculated one from the Materials Project"}, "values": {"infrared_active_lines": 26, "strongest_line_cm-1": 458, "its_intensity_km_per_mol": 1324, "total_intensity_km_per_mol": 5113, "highest_polar_longitudinal_frequency_cm-1": 583, "lines": [{"frequency_cm-1": 53, "symmetry": "B (∥ c)", "relative_intensity": 13, "raman_active": true, "kinetic_energy": "Sb 60%, F 37%", "motion": "shifts SbF₃ groups"}, {"frequency_cm-1": 54, "symmetry": "E (⊥ c)", "relative_intensity": 15, "raman_active": true, "kinetic_energy": "Sb 57%, F 27%, K 15%", "motion": "shifts SbF₃ groups"}, {"frequency_cm-1": 60, "symmetry": "A", "relative_intensity": null, "raman_active": true, "kinetic_energy": "Sb 72%, F 28%", "motion": "shifts SbF₃ groups"}, {"frequency_cm-1": 69, "symmetry": "E (⊥ c)", "relative_intensity": 3, "raman_active": true, "kinetic_energy": "Sb 40%, F 33%, K 27%", "motion": "shifts SbF₃ groups"}, {"frequency_cm-1": 82, "symmetry": "B (∥ c)", "relative_intensity": 2, "raman_active": true, "kinetic_energy": "F 97%", "motion": "turns SbF₃ groups"}, {"frequency_cm-1": 87, "symmetry": "A", "relative_intensity": null, "raman_active": true, "kinetic_energy": "Sb 53%, F 47%", "motion": "shifts SbF₃ groups"}, {"frequency_cm-1": 96, "symmetry": "B (∥ c)", "relative_intensity": 0, "raman_active": true, "kinetic_energy": "Sb 57%, F 42%", "motion": "shifts SbF₃ groups"}, {"frequency_cm-1": 97, "symmetry": "E (⊥ c)", "relative_intensity": 5, "raman_active": true, "kinetic_energy": "F 42%, K 36%, Sb 22%"}, {"frequency_cm-1": 111, "symmetry": "B (∥ c)", "relative_intensity": 6, "raman_active": true, "kinetic_energy": "F 60%, Sb 35%", "motion": "turns SbF₃ groups"}, {"frequency_cm-1": 115, "symmetry": "A", "relative_intensity": null, "raman_active": true, "kinetic_energy": "F 52%, Sb 48%", "motion": "shifts SbF₃ groups"}, {"frequency_cm-1": 120, "symmetry": "E (⊥ c)", "relative_intensity": 11, "raman_active": true, "kinetic_energy": "F 66%, Sb 25%", "motion": "turns SbF₃ groups"}, {"frequency_cm-1": 133, "symmetry": "E (⊥ c)", "relative_intensity": 0, "raman_active": true, "kinetic_energy": "F 87%", "motion": "turns SbF₃ groups"}, {"frequency_cm-1": 138, "symmetry": "B (∥ c)", "relative_intensity": 1, "raman_active": true, "kinetic_energy": "F 73%, K 17%", "motion": "turns SbF₃ groups"}, {"frequency_cm-1": 141, "symmetry": "A", "relative_intensity": null, "raman_active": true, "kinetic_energy": "F 67%, Sb 33%", "motion": "turns SbF₃ groups"}, {"frequency_cm-1": 150, "symmetry": "A", "relative_intensity": null, "raman_active": true, "kinetic_energy": "F 88%", "motion": "turns SbF₃ groups"}, {"frequency_cm-1": 154, "symmetry": "E (⊥ c)", "relative_intensity": 22, "raman_active": true, "kinetic_energy": "F 80%, Sb 20%", "motion": "turns SbF₃ groups"}, {"frequency_cm-1": 164, "symmetry": "B (∥ c)", "relative_intensity": 5, "raman_active": true, "kinetic_energy": "K 67%, F 32%"}, {"frequency_cm-1": 182, "symmetry": "E (⊥ c)", "relative_intensity": 17, "raman_active": true, "kinetic_energy": "F 91%"}, {"frequency_cm-1": 184, "symmetry": "B (∥ c)", "relative_intensity": 30, "raman_active": true, "kinetic_energy": "F 84%, Sb 15%"}, {"frequency_cm-1": 192, "symmetry": "A", "relative_intensity": null, "raman_active": true, "kinetic_energy": "F 81%, Sb 19%", "motion": "turns SbF₃ groups"}, {"frequency_cm-1": 231, "symmetry": "B (∥ c)", "relative_intensity": 0, "raman_active": true, "kinetic_energy": "F 94%", "motion": "bends SbF₃ groups"}, {"frequency_cm-1": 238, "symmetry": "E (⊥ c)", "relative_intensity": 23, "raman_active": true, "kinetic_energy": "F 92%", "motion": "bends SbF₃ groups"}, {"frequency_cm-1": 242, "symmetry": "A", "relative_intensity": null, "raman_active": true, "kinetic_energy": "F 94%", "motion": "bends SbF₃ groups"}, {"frequency_cm-1": 249, "symmetry": "E (⊥ c)", "relative_intensity": 20, "raman_active": true, "kinetic_energy": "F 89%", "motion": "bends SbF₃ groups"}, {"frequency_cm-1": 257, "symmetry": "A", "relative_intensity": null, "raman_active": true, "kinetic_energy": "F 91%", "motion": "bends SbF₃ groups"}, {"frequency_cm-1": 258, "symmetry": "B (∥ c)", "relative_intensity": 0, "raman_active": true, "kinetic_energy": "F 86%", "motion": "bends SbF₃ groups"}, {"frequency_cm-1": 264, "symmetry": "A", "relative_intensity": null, "raman_active": true, "kinetic_energy": "F 90%", "motion": "bends SbF₃ groups"}, {"frequency_cm-1": 288, "symmetry": "E (⊥ c)", "relative_intensity": 6, "raman_active": true, "kinetic_energy": "F 96%", "motion": "bends SbF₃ groups"}, {"frequency_cm-1": 310, "symmetry": "B (∥ c)", "relative_intensity": 0, "raman_active": true, "kinetic_energy": "F 96%", "motion": "bends SbF₃ groups"}, {"frequency_cm-1": 458, "symmetry": "E (⊥ c)", "relative_intensity": 100, "raman_active": true, "kinetic_energy": "F 91%", "motion": "stretches Sb–F antisymmetrically"}, {"frequency_cm-1": 459, "symmetry": "B (∥ c)", "relative_intensity": 3, "raman_active": true, "kinetic_energy": "F 91%", "motion": "stretches Sb–F antisymmetrically"}, {"frequency_cm-1": 478, "symmetry": "A", "relative_intensity": null, "raman_active": true, "kinetic_energy": "F 87%", "motion": "stretches Sb–F antisymmetrically"}, {"frequency_cm-1": 486, "symmetry": "A", "relative_intensity": null, "raman_active": true, "kinetic_energy": "F 88%", "motion": "stretches Sb–F"}, {"frequency_cm-1": 488, "symmetry": "B (∥ c)", "relative_intensity": 62, "raman_active": true, "kinetic_energy": "F 89%", "motion": "stretches Sb–F antisymmetrically"}, {"frequency_cm-1": 495, "symmetry": "E (⊥ c)", "relative_intensity": 7, "raman_active": true, "kinetic_energy": "F 88%", "motion": "stretches Sb–F antisymmetrically"}, {"frequency_cm-1": 532, "symmetry": "A", "relative_intensity": null, "raman_active": true, "kinetic_energy": "F 86%", "motion": "stretches Sb–F"}, {"frequency_cm-1": 551, "symmetry": "E (⊥ c)", "relative_intensity": 33, "raman_active": true, "kinetic_energy": "F 87%", "motion": "stretches Sb–F symmetrically"}, {"frequency_cm-1": 577, "symmetry": "B (∥ c)", "relative_intensity": 2, "raman_active": true, "kinetic_energy": "F 85%", "motion": "stretches Sb–F symmetrically"}]}, "ground_state": {"method": "r²SCAN", "program": "dft", "energy_above_hull_meV_per_atom": 0, "magnetic_order": "none"}, "notes_on_the_results": {"notes": ["The Born charges, as means over directions and each element's atoms, are 1.33 for K, 3.60 for Sb and −1.21 for F. A line's dipole needn't follow from the mean Born charges, since their principal values run from −2.23 to −0.54 for F."]}, "run_times": {"this_property": ["r²SCAN DFPT Γ-point phonons, permittivity and Born charges with their ground state (18 atoms, 32 k-points, further k-points of its own for the field's response): 33 s on 16 vCPUs (AMD EPYC)."]}}